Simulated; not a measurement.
{"formula": "Y6CoSe5", "space_group": "C2/m", "property": "band gap", "method": {"name": "HSE06, without phonons or spin–orbit coupling", "program": "dft", "known_error": "In our tests HSE06 and r²SCAN disagreed on which magnets are half-metals, as on Co₂MnSi and Co₂FeSi, and we have no test of one spin's gap against measurement."}, "notes": ["HSE06 exaggerates a metal's splitting of the spins, and can make a half-metal of one that really has no such gap, or no moments.", "The calculation keeps the crystal's symmetry, so it could miss a gap that needs orbitals or charges to order, or atoms to pair.", "The remaining notes are on the crystal's structure and ground state.", "r²SCAN can give a metal moments that are too large, or that the real one lacks, and can choose the wrong order."], "values": {"band_gap_eV": 0.0, "gap_of_one_spin_eV": 0.87, "sizes_of_the_largest_moments_within_atomic_spheres_μB": {"Co": 1.45, "Y": 0.14}}, "structure": {"cell": {"a": 7.102, "b": 12.297, "c": 7.065, "beta": 109.34}, "sites": [["Y", "4i", 0.2243, 0, 0.7694], ["Y", "8j", 0.2293, 0.1527, 0.2311], ["Co", "2a", 0, 0, 0], ["Se", "2d", 0, 0.5, 0.5], ["Se", "4g", 0, 0.3347, 0], ["Se", "4h", 0, 0.1758, 0.5]], "relaxed_in": "r²SCAN", "starting_structure": "a calculated one from the Alexandria database"}, "ground_state": {"method": "r²SCAN", "program": "dft", "energy_above_hull_meV_per_atom": 0, "band_gap_eV": 0.0, "magnetic_order": "ferrimagnetic"}, "notes_on_the_results": {"notes": ["It is a half-metal in HSE06: the majority spin has a gap of 0.87 eV, with the Fermi level about 0.4 eV above the gap's lower edge.", "In r²SCAN it is a half-metal too."]}, "run_times": {"this_property": ["HSE06 single point with band energies (12 atoms, 4×4×4 k-mesh, bands at 12 k-points, spin-polarised): 2.1 min on 16 vCPUs (AMD EPYC).", "HSE06 single point with band energies (12 atoms, 4×4×4 k-mesh, bands at 12 k-points, spin-polarised): 80 s on 32 vCPUs (AMD EPYC).", "PBEsol+U single point, 6 runs (12 atoms, 8 k-points, spin-polarised): 7 to 15 s each on 4 vCPUs (AMD EPYC), summing to 68 s.", "PBEsol+U search for the lowest filling of the orbitals (12 atoms, 8 k-points, spin-polarised, light settings): 17 s on 4 vCPUs (AMD EPYC).", "Together these used 83 vCPU-minutes."]}}